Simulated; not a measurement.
{"formula": "BaCuAs2", "space_group": "Fmm2", "property": "relaxed structure and formation energy", "method": {"name": "r²SCAN", "program": "dft", "known_error": "On compounds other than oxides and halides in our tests, it missed measured formation enthalpies by 0.06 eV per atom and volumes by 1.6% on average. Its competing phases and elements may have used any of our builds. Put on one zero, their energies agreed within 0.13 meV per atom in nine of ten, but about one magnetic run in fifty ended in another state."}, "notes": ["A learned potential took the relaxation's first steps, and DFT finished it. No distortion of lower symmetry was looked for, except any that an order of spins or orbitals brings, so the crystal may be unstable against one.", "The hull is built from a list of measured and predicted phases of these elements, in the same method. Most of those were relaxed by a learned potential and then loosely by DFT, which in a few left the potential's cell as it was.", "In our tests the cohesive energies of 22 transition metals missed by 0.4 eV per atom on average, and a compound carries its elements' errors in proportion.", "The states at the Fermi level are averaged over about 0.1 eV.", "A label such as As1 counts that element's sites, in the structure's order.", "The formation energy is relative to bcc Ba, fcc Cu and black As (not its usual form)."], "values": {"formation_energy_eV_per_atom": -0.701, "energy_above_hull_meV_per_atom": 62, "cohesive_energy_eV_per_atom": 3.62, "band_gap_eV": 0.0, "states_at_fermi_level_per_eV_per_atom": 0.68, "unenhanced_sommerfeld_coefficient_mJ_per_K2_per_mol_of_atoms": 1.6, "density_g_per_cm3": 5.98, "volume_Å3_per_atom": 24.36, "magnetic_order": "none", "dimensions_of_bonding": 3, "is_polar": true, "nearest_neighbours_Å": {"As–As": 2.44, "Cu–As": 2.44, "Ba–As": 3.3}, "neighbours": {"Ba": "8 As at 3.30 to 3.48 Å", "Cu": "4 As (2 at 2.44 and 2 at 2.45 Å) and 4 Cu (2 at 2.87 and 2 at 2.98 Å) [CuAs₄ tetrahedron, angles 105 to 116°]", "As1": "4 Cu (2 at 2.44 and 2 at 2.45 Å) and 4 Ba (1 at 3.30, 1 at 3.31 and 2 at 3.41 Å)", "As2": "3 As (1 at 2.44 and 2 at 2.92 Å) and 4 Ba (2 at 3.43 and 2 at 3.48 Å)"}, "shortest_distances_of_other_pairs_Å": {"Ba–Cu": 3.59}, "lowest_mixture_of_other_formulas": [{"formula": "Ba2Cu3As4", "space_group": "Ibam", "share_of_atoms": 0.75, "formation_energy_eV_per_atom": -0.692, "structure_is_by_analogy": true}, {"formula": "BaAs2", "space_group": "Pc", "share_of_atoms": 0.25, "formation_energy_eV_per_atom": -0.978, "structure_is_from": "the Materials Project"}], "energy_above_that_mixture_meV_per_atom": 62}, "structure": {"cell": {"a": 5.97, "b": 22.738, "c": 5.742}, "sites": [["Ba", "8c", 0, 0.1207, 0], ["Cu", "8b", 0.25, 0.25, 0.249], ["As", "8c", 0, 0.1928, 0.4988], ["As", "8d", 0.2041, 0, 0.2883]], "relaxed_in": "r²SCAN", "before_relaxation": {"source": "a calculated one from the Alexandria database", "space_group": "Fmm2", "cell": {"a": 6.02, "b": 22.843, "c": 5.79}, "sites": [["Ba", "8c", 0, 0.1204, 0], ["Cu", "8b", 0.25, 0.25, 0.2485], ["As", "8c", 0, 0.192, 0.4982], ["As", "8d", 0.2051, 0, 0.2899]]}}, "notes_on_the_results": {"notes": ["Through its 8 As, Ba shares faces with 5 Ba, edges with 4 Cu, and corners with 8 Ba and 8 Cu. Through its 4 As, Cu shares edges with 4 Ba and 4 Cu, and corners with 8 Ba and 4 Cu (Cu–As–Cu 116°).", "Another structure of this formula, one from Alexandria in space group Cmcm, lies 41 meV per atom below the crystal. That structure has a formation energy of −0.742 eV per atom and 22.9 Å³ per atom, and is listed with 8 atoms in its primitive cell. On its own mesh of k-points, that structure's gap is zero in r²SCAN.", "No lower state came from starting with parallel or opposed spins."]}, "run_times": {"relaxation_and_ground_state": ["The learned potential PET-MAD, first guess at the structure, which DFT may not use (8 atoms): 11 s on 4 vCPUs (AMD EPYC).", "r²SCAN single point, 6 runs (8 atoms): from 16 s (49 k-points, spin-polarised) to 96 s (576 k-points) on 4 vCPUs, summing to 4.0 min.", "r²SCAN single point, 5 runs (spin-polarised, light settings): from 8 s (8 atoms, 200 k-points) to 24 s (16 atoms, 100 k-points) on 16 vCPUs (AMD EPYC), summing to 67 s.", "r²SCAN relaxation (8 atoms, 200 k-points, 6 steps): 12 s on 16 vCPUs (AMD EPYC).", "r²SCAN single point with band energies (8 atoms, 256 k-points, bands at 186 k-points): 20 s on 16 vCPUs (AMD EPYC).", "Together these used 43 vCPU-minutes."]}}